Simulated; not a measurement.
{"formula": "CuGa3As2Te2", "space_group": "P-4m2", "property": "point defect", "of": {"defect": "Si on Ga's site", "site": ["Ga", "1d", 0, 0, 0.5]}, "method": {"name": "r²SCAN+rVV10 supercell at one k-point, searched from several starting structures in PBEsol, corrected for its size, and set against HSE06's band edges", "program": "VASP 6.6.1, with our DFT code for the band edges and the permittivity, and pydefect 0.10.1 for the correction", "known_error": "Twenty donors' levels were 0.15 eV from measured ones on average, but the seven deeper than 0.1 eV were 0.4 off and the worst 1.4; formation energies were 0.5 eV off for Schottky and Frenkel pairs, nearly all in halides, and a like calculation of neutral oxygen vacancies was 0.8 eV off."}, "notes": ["Charges from +1 to −1 were calculated, in a supercell of 64 atoms whose images lie 11.6 Å apart. There, at one mean-value k-point, away from Γ, VASP relaxed 13 defect structures with PBEsol, and then, with r²SCAN+rVV10, the best at each charge that the defect held. A relaxation stops, often at its first step in the second functional, once it is predicted to gain under 4 meV more in the first or 8 meV in the second, and that gain is counted. One that runs out of steps may have up to 50 meV left. The size correction (after Kumagai and Oba) uses a static permittivity of 12.3 to 12.5 by axis, from our DFT code's perturbation theory with r²SCAN. That functional gives this crystal a direct gap of only 0.42 eV, so the permittivity is a rough one, from a coarse k-mesh that avoids the points of high symmetry. Of two sites it is on the one that is lowest at a charge of +1, by 0.07 eV in PBEsol. Its other charges were started only there, and on another site its levels may differ.", "Only the nearest neighbours are listed, so longer bonds may be left out.", "The remaining notes are on the crystal's structure and ground state.", "r²SCAN+rVV10 puts Cu's and Ag's filled d levels too high, so such a compound's gap is typically 0.6 to 1.1 eV too narrow, and can close.", "With spin–orbit coupling a gap in r²SCAN+rVV10 is usually too narrow, so it needn't be nearer the real one than the gap without."], "structure": {"cell": {"a": 4.098, "c": 11.733}, "sites": [["Cu", "1a", 0, 0, 0], ["Ga", "1d", 0, 0, 0.5], ["Ga", "2f", 0.5, 0.5, 0.2653], ["As", "2g", 0, 0.5, 0.3822], ["Te", "2g", 0, 0.5, 0.8742]], "relaxed_in": "r²SCAN+rVV10", "starting_structure": "a calculated one, made by putting other elements into a structure from the Materials Project or the Crystallography Open Database and relaxing it with the learned potential PET-OMat"}, "values": {"host_band_gap_eV": 0.93, "stable_charges": [1, 0], "transition_levels": [{"charges": "+1/0", "above_valence_band_eV": 0.92, "below_conduction_band_eV": 0.01, "kind": "shallow donor"}], "formation_energy_with_fermi_level_at_valence_band_top_eV": {"+1": 0.23, "0": 1.16, "-1": 2.51}, "formation_energy_with_fermi_level_in_mid_gap_eV": 0.7, "growth_for_these_energies": {"favours_the_defect": "most", "chemical_potentials_from_elements_at_0_K_eV": {"Si": 0.0, "Ga": -0.66}, "in_equilibrium_with": ["the phases into which the crystal would decompose, in its place", "solid GaAs from the Materials Project", "solid SiAs (structure by analogy)"]}}, "ground_state": {"method": "r²SCAN+rVV10", "program": "our DFT code", "energy_above_hull_meV_per_atom": 16, "magnetic_order": "none"}, "notes_on_the_results": {"notes": ["Aligned by the mean electrostatic potential, HSE06's valence-band top lies 0.34 eV below r²SCAN+rVV10's, and its conduction-band bottom 0.20 eV above r²SCAN+rVV10's, whose gap is 0.40 eV with the supercell's settings. These values leave out spin–orbit coupling, which narrows the ground state's gap by 0.12 eV. Unless it is said below, a deep level stays put while those edges move, so its depth changes by that edge's shift.", "The level (+1/0) is shallow: no deeper state of its electron was found by a search that began in PBEsol, and a hydrogen-like model with a calculated band mass of 0.082 free-electron masses binds it by under 0.01 eV. No negative state was found to be stable in the gap (though the crossing (+1/−1) lies only 0.21 eV inside the conduction band).", "At a charge of +1, it has 4 As at 2.41 Å, where Ga had 4 As at 2.47 Å.", "At a charge of −1 it or the atoms near it can rearrange, but the best such structure that was found misses being stable by 0.42 eV where it comes nearest: it has 3 As at 2.41 to 2.44 Å and 1 Ga at 2.92 Å, where Ga had 4 As at 2.47 Å (of which 1 As is now 3.68 Å away), and lies 1.4 Å off the site.", "These energies put the crystal 16 meV per atom above its competing phases of other formulas, which is within the functional's error, so it is taken as level with them, which narrows the chemical potentials' range or fixes them."]}, "run_times": {"this_property": ["Our DFT code, r²SCAN single point, 2 runs (8 atoms): 11 s (50 k-points) and 14 s (196 k-points) on 4 vCPUs (AMD EPYC).", "Our DFT code, r²SCAN single point with band energies, 3 runs (8 atoms): from 11 s (147 k-points, bands at 4 k-points) to 30 s (128 k-points, bands at 85 k-points) on 4 vCPUs (AMD EPYC), summing to 54 s.", "Our DFT code, HSE06 single point with band energies (8 atoms, 147 k-points, bands at 3 k-points): 2.0 min on 16 vCPUs (AMD EPYC).", "Our DFT code, HSE06 single point (8 atoms, 147 k-points): 60 s on 16 vCPUs (AMD EPYC).", "Our DFT code, r²SCAN DFPT permittivity and Born charges with their ground state (8 atoms, 50 k-points): 6.3 min on 4 vCPUs (AMD EPYC).", "Our DFT code, r²SCAN DFPT Γ-point phonons with their ground state (8 atoms, 50 k-points): 22 min on 4 vCPUs (AMD EPYC).", "pydefect, finite-size charge corrections, 12 runs: 2 to 3 s each on 4 vCPUs (AMD EPYC), summing to 25 s.", "Its runs, timed or not, include those on the perfect crystal, and any on an element, but not those behind its hull of competing phases."]}}